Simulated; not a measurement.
{"formula": "RbLiPa2Te5", "space_group": "I4/mcm", "property": "band gap", "method": {"name": "HSE06, without phonons or spin–orbit coupling", "program": "dft", "known_error": "We have no test on such magnets, and in our tests on four magnetic dioxides of actinides HSE06 missed the measured gap by 0.3 eV on average."}, "notes": ["HSE06 with spin–orbit coupling isn't set up here for magnets.", "Spin–orbit coupling, which is left out, splits a partly filled f shell, and may change this gap markedly.", "Coordinates of k are in the reciprocal axes of the conventional cell.", "The remaining notes are on the crystal's structure and ground state.", "Few compounds of Pa have been made, so a missing competing phase is likelier than usual.", "A partly filled 5f shell has several states in r²SCAN, and a calculation can end in one that is up to 0.1 eV per atom above the lowest, with another gap and another ranking of the magnetic orders. In our tests, r²SCAN's volumes for metals with moments on uranium, plutonium or americium ran from 6% too small to 15% too large.", "The ground state's moments on protactinium are the spins alone, without the orbital moments that spin–orbit coupling brings. The real moments on protactinium, and their order, may be quite different, and in many such metals they vanish.", "DFT can miss strong correlation in the 5f bands of protactinium, so the real states at the Fermi level may be quite different.", "r²SCAN+rVV10 can give a metal moments that are too large, or that the real one lacks, and can choose the wrong order."], "caution": "The crystal's structure or ground state is in some doubt; see the notes after the results.", "structure": {"cell": {"a": 8.448, "c": 15.975}, "sites": [["Rb", "4a", 0, 0, 0.25], ["Li", "4b", 0, 0.5, 0.25], ["Pa", "8h", 0.1516, 0.6516, 0], ["Te", "4c", 0, 0, 0], ["Te", "16l", 0.15, 0.65, 0.3748]], "relaxed_in": "r²SCAN+rVV10", "starting_structure": "a calculated one from the Alexandria database"}, "values": {"band_gap_eV": 0.2, "gap_type": "direct", "valence_top_at": "zone-boundary point k = (0, 0, 1)", "conduction_bottom_at": "zone-boundary point k = (0, 0, 1)", "least_direct_gap_eV": 0.2, "band_gap_with_spin_orbit_eV": null}, "ground_state": {"method": "r²SCAN+rVV10", "program": "dft", "energy_above_hull_meV_per_atom": 13, "band_gap_eV": 0.0, "band_gap_with_spin_orbit_eV": 0.0, "magnetic_order": "ferromagnetic", "kind_of_order_is_decided_in_this_method": false}, "notes_on_the_results": {"notes": ["Both edges belong to the majority spin.", "HSE06 was started in more than one way, since it can stay in whichever state of an open shell it begins with.", "The run that is given began from a filling of the orbitals that a search in PBEsol+U had found, with a U on the d or f orbitals in its semilocal first stage alone.", "It ends 2.6 meV per atom below the state that HSE06 reaches from r²SCAN+rVV10's moments alone, on the same structure.", "Its orbitals have less symmetry than the structure, which wasn't relaxed in that state.", "A distortion would probably widen the gap, and an edge may lie at only some of the k-points that the structure makes equivalent.", "The remaining notes are on the crystal's structure and ground state.", "The magnetic order is undecided, since the lowest states are too close to rank with confidence."]}, "run_times": {"this_property": ["HSE06 single point with band energies, 4 runs (18 atoms, 32 k-points, bands at 3 k-points, spin-polarised): 7.2 to 13 min each on 32 vCPUs (Intel Xeon), summing to 43 min.", "PBEsol+U single point, 2 runs (18 atoms, 9 k-points, spin-polarised): 63 to 66 s each on 4 vCPUs (Intel Xeon).", "PBEsol+U search for the lowest filling of the orbitals (18 atoms, 9 k-points, spin-polarised, light settings): 6.3 min on 4 vCPUs (Intel Xeon).", "Together these used 23 vCPU-hours."]}}